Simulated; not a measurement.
{"formula": "YbFeGe", "space_group": "C2/m", "property": "relaxed structure and formation energy", "method": {"name": "r²SCAN", "program": "our DFT code", "known_error": "On magnetic metals in our tests, it missed measured formation enthalpies by 0.08 eV per atom and volumes by 2% on average."}, "notes": ["DFT took every step of the relaxation. No distortion of lower symmetry was looked for, except any that an order of spins or orbitals brings, so the crystal may be unstable against one.", "The values with spin–orbit coupling rest on a further run, with no atom moved and the spins started along c. All the others leave it out. In our tests on six compounds, our DFT code and VASP differed by 0.01 eV per atom on average in the coupling's effect on the formation energy.", "The hull is built from a list of measured and predicted phases of these elements, in the same method. Most of those were relaxed by a learned potential and then loosely by DFT, which in a few left the potential's cell as it was.", "In our tests the cohesive energies of 22 transition metals missed by 0.4 eV per atom on average, and a compound carries its elements' errors in proportion.", "The states at the Fermi level are averaged over about 0.1 eV.", "The formation energy is relative to fcc Yb, ferromagnetic bcc Fe and diamond Ge.", "A real form can lie above another if it is made at high pressure or temperature. DFT can also misrank two forms, as r²SCAN puts rutile above anatase, and hcp Co above bcc.", "r²SCAN binds trivalent Yb too weakly, by about 0.6 eV for each Yb atom beyond its usual error, and divalent YbCl₂ by 0.4, in our tests against measurement. It also puts Yb's filled 4f levels too high, which narrows the gap of a compound of divalent Yb or closes it. r²SCAN puts the magnetic metals Cr, Fe and Co too low in energy beside many of their compounds, so one that has been made can seem unstable, most of all where that element is among its competing phases. In our tests, the formation energies of CoSb, Co₂P, Zr₂Co, HfCo₂, FeGe, FeSi and Cr₃Si lay about 0.1 to 0.2 eV per atom above measured ones, but those of Pt's alloys with Cr or Fe (CrPt₃, FePt, FePt₃ and Fe₃Pt) lay about as far below.", "r²SCAN can give a metal moments that are too large, or that the real one lacks, and can choose the wrong order."], "caution": "Some of these results are doubtful; see the notes after them.", "values": {"formation_energy_eV_per_atom": -0.316, "energy_above_hull_meV_per_atom": 233, "cohesive_energy_eV_per_atom": 3.84, "band_gap_eV": 0.0, "states_at_fermi_level_per_eV_per_atom": 1.09, "unenhanced_sommerfeld_coefficient_mJ_per_K2_per_mol_of_atoms": 2.56, "density_g_per_cm3": 8.57, "volume_Å3_per_atom": 19.48, "magnetic_order": "antiferromagnetic", "kind_of_order_is_decided_in_this_method": true, "net_moment_μB_per_formula_unit": 0.0, "formation_energy_with_spin_orbit_eV_per_atom": -0.334, "band_gap_with_spin_orbit_eV": 0.0, "states_at_fermi_level_with_spin_orbit_per_eV_per_atom": 2.08, "dimensions_of_bonding": 3, "is_polar": false, "nearest_neighbours_Å": {"Fe–Ge": 2.45, "Yb–Ge": 2.91}, "neighbours": {"Yb": "5 Ge (1 at 2.91, 2 at 2.98 and 2 at 3.07 Å), 5 Fe (1 at 3.07, 2 at 3.21 and 2 at 3.37 Å) and 1 Yb at 3.48 Å", "Fe": "3 Ge (2 at 2.45 and 1 at 2.47 Å), 2 Fe at 2.52 Å and 5 Yb (1 at 3.07, 2 at 3.21 and 2 at 3.37 Å)", "Ge": "3 Fe (2 at 2.45 and 1 at 2.47 Å), 1 Ge at 2.65 Å and 5 Yb (1 at 2.91, 2 at 2.98 and 2 at 3.07 Å)"}, "lowest_mixture_of_other_formulas": [{"formula": "YbGe", "space_group": "Cmcm", "share_of_atoms": 0.667, "formation_energy_eV_per_atom": -0.823, "structure_is_by_analogy": true}, {"formula": "Fe", "share_of_atoms": 0.333}], "energy_above_that_mixture_meV_per_atom": 233, "lower_form_from_a_second_start": {"space_group": "C2/m", "cell": {"a": 10.107, "b": 4.207, "c": 6.998, "beta": 130.72}, "sites": [["Yb", "4i", 0.0571, 0, 0.3115], ["Fe", "4i", 0.3422, 0, 0.9169], ["Ge", "4i", 0.3212, 0, 0.2605]]}}, "measured": ["Measured: volume 18.36 Å³/atom (diffraction)."], "structure": {"cell": {"a": 10.568, "b": 3.874, "c": 6.975, "beta": 125.05}, "sites": [["Yb", "4i", 0.0631, 0, 0.2921], ["Fe", "4i", 0.2852, 0, 0.9237], ["Ge", "4i", 0.351, 0, 0.3261]], "relaxed_in": "r²SCAN", "before_relaxation": {"source": "a calculated one from the Materials Project", "space_group": "C2/m", "cell": {"a": 10.677, "b": 3.941, "c": 7.145, "beta": 127.63}, "sites": [["Yb", "4i", 0.0552, 0, 0.2919], ["Fe", "4i", 0.2786, 0, 0.9247], ["Ge", "4i", 0.3427, 0, 0.3127]]}}, "notes_on_the_results": {"notes": ["Started from a learned potential's guess instead, DFT relaxes the crystal into another form, with space group C2/m and 18.79 Å³ per atom, which is 15 meV per atom lower. That form is antiferromagnetic, with moments of up to 2.79 μB within atomic spheres.", "Neighbours in that form: Yb has 6 Ge at 2.92 to 3.27 Å, 6 Fe at 2.99 to 3.23 Å and 4 Yb (1 at 3.50, 2 at 3.63 and 1 at 3.71 Å). Fe has 3 Ge (2 at 2.45 and 1 at 2.55 Å), 1 Fe at 2.59 Å and 6 Yb at 2.99 to 3.23 Å. Ge has 3 Fe (2 at 2.45 and 1 at 2.55 Å), 1 Ge at 2.91 Å and 6 Yb at 2.92 to 3.27 Å.", "The other values and the later notes are of the crystal, and not of that form.", "Another structure of this formula, one built by analogy in space group P4/nmm, lies 149 meV per atom below the crystal. That structure has a formation energy of −0.465 eV per atom and 19.0 Å³ per atom, and is listed with 6 atoms in its primitive cell. On its own mesh of k-points, that structure's gap is zero in r²SCAN.", "The relaxed crystal is itself among the listed phases, one from the Materials Project, and the Materials Project or the COD lists a sample in its space group.", "Spin–orbit coupling's change in the states at the Fermi level is so large that it may come from a sharp peak in the density of states, and is then unreliable."]}, "run_times": {"relaxation_and_ground_state": ["Our DFT code, r²SCAN single point, 14 runs (6 atoms): from 24 s (420 k-points, light settings) to 4.2 min (400 k-points, spin-polarised, light settings) on 4 vCPUs (AMD EPYC), summing to 23 min.", "Our DFT code, r²SCAN single point, 25 runs (spin-polarised): from 28 s (12 atoms, 225 k-points, light settings) to 2.0 min (12 atoms, 210 k-points, light settings) on 16 vCPUs (AMD EPYC), summing to 24 min.", "Our DFT code, r²SCAN single point (12 atoms, 486 k-points, spin-polarised): 7.6 min on 32 vCPUs (AMD EPYC).", "Our DFT code, r²SCAN relaxation, 9 runs (spin-polarised): from 52 s (6 atoms, 144 k-points, 7 steps) to 17 min (12 atoms, 196 k-points, 10 steps) on 16 vCPUs (AMD EPYC), summing to 60 min.", "Our DFT code, r²SCAN single point, with its SCF unconverged (12 atoms, 486 k-points, spin-polarised): 4.6 min on 16 vCPUs (AMD EPYC).", "Our DFT code, r²SCAN single point with band energies (12 atoms, 450 k-points, bands at 264 k-points, spin-polarised): 2.1 min on 16 vCPUs (AMD EPYC).", "Our DFT code, r²SCAN single point with density of states (12 atoms, 108 k-points, 864-point k-mesh for the density of states, spin-polarised): 45 s on 16 vCPUs (AMD EPYC).", "Our DFT code, r²SCAN+SOC single point with density of states (12 atoms, 108 k-points, 864-point k-mesh for the density of states): 27 min on 16 vCPUs (AMD EPYC).", "Together these used 37 vCPU-hours."]}}